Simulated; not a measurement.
{"formula": "Ti2NiPd9", "space_group": "P4/mmm", "property": "magnetic moments under pressure", "method": {"name": "r²SCAN, from cells of slightly less and more volume with the shape and atoms relaxed, at 0 K", "program": "dft", "known_error": "In our tests of r²SCAN on three strongly magnetic metals, the net moment's fall with pressure was within 12% of the measured one in two of them, but three times too small in YFe₂, and in 29 crystals whose d ln m/d ln V was 1 or more, another meta-GGA found no magnetic order in half, and typically differed by a factor of two in the rest."}, "notes": ["The remaining notes are on the crystal's structure and ground state.", "r²SCAN can give a metal moments that are too large, or that the real one lacks, and can choose the wrong order."], "values": {"log_moment_slope_with_log_volume": 0.79, "hydrostatic_bulk_modulus_GPa": 185}, "structure": {"cell": {"a": 3.89, "c": 11.581}, "sites": [["Ti", "2g", 0, 0, 0.3263], ["Ni", "1a", 0, 0, 0], ["Pd", "1c", 0.5, 0.5, 0], ["Pd", "2e", 0, 0.5, 0.5], ["Pd", "2h", 0.5, 0.5, 0.3342], ["Pd", "4i", 0, 0.5, 0.1679]], "relaxed_in": "r²SCAN", "starting_structure": "a calculated one from the Alexandria database"}, "ground_state": {"method": "r²SCAN", "program": "dft", "energy_above_hull_meV_per_atom": 29, "magnetic_order": "antiferromagnetic"}, "notes_on_the_results": {"notes": ["With 2% less and more volume (steps of 0.02 in ln V), and the shape and atoms relaxed, in the same magnetic order, the pressure changes by +3.89 and −3.51 GPa, which is a bulk modulus of 185 GPa. Each 1% of volume changes a by 0.33% and c by 0.34%.", "The integral of the spin density's size, which is 0.13 μB per atom, changes by −1.70% when squeezed and by +1.45% when stretched, so d ln m/d ln V is 0.79."]}, "run_times": {"this_property": ["r²SCAN relaxation in a fixed cell, 6 runs (24 atoms, 320 k-points, spin-polarised): from 2.3 min (2 steps) to 4.5 min (3 steps) on 16 vCPUs (Intel Xeon), summing to 20 min."]}}